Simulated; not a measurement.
{"formula": "Sn5Te4S", "space_group": "I4/mmm", "property": "band gap", "method": {"name": "HSE06, without phonons or spin–orbit coupling, but for the values that name the coupling", "program": "dft", "known_error": "In our tests HSE06 closed several narrow gaps, of up to 0.3 eV, and an optical one of 0.75 eV. A zero can also be false where the real crystal has a lower symmetry."}, "notes": ["The calculation keeps the crystal's symmetry, so it could miss a gap that needs orbitals or charges to order, or atoms to pair."], "caution": "The crystal's structure or ground state is in some doubt; see the notes after the results.", "structure": {"cell": {"a": 4.416, "c": 31.101}, "sites": [["Sn", "2a", 0, 0, 0], ["Sn", "4e", 0, 0, 0.2016], ["Sn", "4e", 0, 0, 0.408], ["Te", "4e", 0, 0, 0.0995], ["Te", "4e", 0, 0, 0.3021], ["S", "2b", 0, 0, 0.5]], "relaxed_in": "r²SCAN+rVV10", "starting_structure": "a calculated one from the Alexandria database"}, "values": {"band_gap_eV": 0.0, "band_gap_with_spin_orbit_eV": 0.0}, "ground_state": {"method": "r²SCAN+rVV10", "program": "dft", "energy_above_hull_meV_per_atom": 56, "band_gap_eV": 0.0, "band_gap_with_spin_orbit_eV": 0.0, "magnetic_order": "none"}, "notes_on_the_results": {"notes": ["The valence and conduction bands overlap, by at least 0.08 eV.", "When HSE06 is made self-consistent with spin–orbit coupling, any gap is still under 0.05 eV.", "The remaining notes are on the crystal's structure and ground state.", "The ground state's bands, in r²SCAN+rVV10, touch or overlap only slightly, and that functional can close a real gap."]}, "run_times": {"this_property": ["HSE06 single point with band energies (10 atoms, 49 k-points, bands at 11 k-points): 47 s on 16 vCPUs (Intel Xeon).", "HSE06+SOC single point with band energies (10 atoms, 49 k-points, bands at 3 k-points): 3.0 min on 32 vCPUs (Intel Xeon).", "Together these used 1.8 vCPU-hours."]}}